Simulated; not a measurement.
{"formula": "Cu2ZrSeS2", "space_group": "C2/m", "property": "band gap under pressure", "method": {"name": "r²SCAN, from cells of slightly less and more volume with the shape and atoms relaxed, at 0 K", "program": "dft", "known_error": "In our tests of r²SCAN on nine mostly stiff crystals without moments, the gap's dE/d ln V was on average 1.0 eV from the measured one and its dE/dP 7 meV per GPa, though a soft crystal's error per GPa can be many times that."}, "notes": ["The remaining notes are on the crystal's structure and ground state.", "r²SCAN puts Cu's and Ag's filled d levels too high, so such a compound's gap is typically 0.6 to 1.1 eV too narrow, and can close."], "structure": {"cell": {"a": 18.553, "b": 3.791, "c": 6.609, "beta": 94.97}, "sites": [["Cu", "4i", 0.0413, 0, 0.168], ["Cu", "4i", 0.2921, 0, 0.5464], ["Zr", "4i", 0.3501, 0, 0.9563], ["Se", "4i", 0.4194, 0, 0.6313], ["S", "4i", 0.0862, 0, 0.8512], ["S", "4i", 0.2432, 0, 0.2207]], "relaxed_in": "r²SCAN", "starting_structure": "a calculated one from the Open Quantum Materials Database"}, "values": {"gap_slope_with_pressure_meV_per_GPa": -38.8, "gap_slope_with_log_volume_eV": 2.2, "least_direct_gap_slope_with_log_volume_eV": 1.26, "hydrostatic_bulk_modulus_GPa": 56.7}, "ground_state": {"method": "r²SCAN", "program": "dft", "energy_above_hull_meV_per_atom": 6, "band_gap_eV": 0.43, "magnetic_order": "none"}, "notes_on_the_results": {"notes": ["With 2% less and more volume (steps of 0.02 in ln V), and the shape and atoms relaxed, the pressure changes by +1.22 and −1.05 GPa, which is a bulk modulus of 56.7 GPa. Each 1% of volume changes a by 0.23%, b by 0.25% and c by 0.56%, and the angles too.", "The r²SCAN gap changes by −42 meV when squeezed and by +46 meV when stretched, so dE/d ln V is 2.20 eV and dE/dP is −38.8 meV per GPa.", "The least direct gap changes by −22 meV when squeezed and by +28 meV when stretched, so its dE/d ln V is 1.26 eV and its dE/dP is −22.2 meV per GPa."]}, "run_times": {"this_property": ["r²SCAN relaxation in a fixed cell, 7 runs (12 atoms, 160 k-points): from 12 s (4 steps) to 29 s (5 steps) on 16 vCPUs (AMD EPYC), summing to 2.3 min.", "r²SCAN single point with band energies, 3 runs (12 atoms, 135 k-points): from 10 s to 11 s (both of those: bands at 43 k-points) on 16 vCPUs (AMD EPYC), summing to 32 s.", "Together these used 46 vCPU-minutes."]}}